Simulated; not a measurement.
{"material": "amorphous Si₈₁Sr₁₃Ta₆ oxide", "family": "silicate, aluminate and oxynitride glasses", "design": {"Al": 0, "Mg": 0, "Sr": 13, "La": 0, "Y": 0, "Sc": 0, "Ta": 6, "Ti": 0, "nitrogen": 0}, "nominal_atomic_percent": {"Si": 27.93, "Sr": 4.48, "Ta": 2.07, "O": 65.52}, "method": "A learned potential (a NEP fitted to r²SCAN) cooled 16 melts of about 400 atoms from 4004 K at 7 K/ps in LAMMPS. Anions were kept from pairing in the melts, and any percentage of N in the name is of the anions. The densities and neighbours are the potential's, at 300 K, over the 16 that stayed amorphous. The mean coordination counts the anions around a cation, which lie within 2.1 Å of Si, 3.3 Å of Sr and 2.6 Å of Ta. The neighbours are counted in the same way. The rest are means over small cells, which the potential quenched faster. r²SCAN in the DFT code relaxed the atoms without spin, in a cell whose volume the potential had set, and HSE06 was run on the result. A gap lies between a cell's highest filled and lowest empty levels at Γ, so tail and defect states count. The formation energy is from the elements' crystals and O₂ and N₂ molecules, with no correction. The quench is many orders of magnitude faster than any real melt's, and the glass has no hydrogen or pores, so a deposited film may be denser or lighter. This composition may crystallise or unmix when it is really melted.", "check_against_measurements": {"summary": "This method's density was compared with 56 measurements on bulk silicate, aluminate and oxynitride glasses, of which 23 were new after the potential's last refit. It was 4% low on average and 11% low at worst, in the only glass with Ta, and a change between two glasses was off by 3.7% (root mean square). Only one glass had Ti, and every one with nitrogen also had Mg, Sr, Sc, Y or La. The number density is the same quantity over the known mean mass, so it has the same errors. No deposited film was compared, and nor was any gap, formation energy or coordination number.", "properties": {"density": {"bar": "met", "least_change_taken_as_resolved": "8%"}, "number density": {"bar": "met", "least_change_taken_as_resolved": "8%"}}}, "density_g_per_cm3": {"mean": 2.839, "standard_error": 0.011}, "atoms_per_nm3": {"mean": 65.793, "standard_error": 0.21}, "mean_coordination": {"mean": 4.429, "standard_error": 0.008}, "formation_energy_ev_per_atom": {"mean": -2.973, "standard_error": 0.006}, "r2scan_gap_ev": {"mean": 4.202, "standard_error": 0.217}, "hse06_gap_ev": {"mean": 5.346, "standard_error": 0.201}, "each_glass_density_g_per_cm3": [2.835, 2.85, 2.795, 2.794, 2.817, 2.838, 2.872, 2.925, 2.885, 2.872, 2.778, 2.821, 2.761, 2.86, 2.867, 2.863], "neighbours": {"Si": {"O": {"number": 4.006, "distance_angstrom": 1.628}}, "Sr": {"O": {"number": 6.634, "distance_angstrom": 2.687}}, "Ta": {"O": {"number": 5.356, "distance_angstrom": 1.969}}}, "small_cells": {"asked": 6, "relaxed": 6, "with_hse06": 6, "whose_relaxation_ended_early": 0, "with_crystalline_order": 0}, "run_times": ["a learned potential's quench at 7 K/ps in LAMMPS, 4 melts to a run, 4 runs (400 atoms): 3,422 to 3,495 s each on 4 vCPUs (AMD EPYC).", "a learned potential's quench of 6 small cells in LAMMPS (79 atoms): 175 s on 4 vCPUs (AMD EPYC).", "r²SCAN relaxation, 6 runs (79 to 81 atoms): 57 to 227 s each on 16 vCPUs (AMD EPYC, Intel Xeon).", "r²SCAN single point, 6 runs (79 to 81 atoms): 7 to 16 s each on 16 vCPUs (AMD EPYC, Intel Xeon).", "HSE06 single point, 6 runs (79 to 81 atoms): 13 to 47 s each on 16 vCPUs (AMD EPYC, Intel Xeon)."]}